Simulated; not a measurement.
{"formula": "CaHfO3", "space_group": "Cmcm", "property": "dielectric response", "method": {"name": "r²SCAN perturbation theory, at 0 K", "program": "dft"}, "notes": ["The indices and the reflectance, at normal incidence, hold well below the gap and above the vibrations, and the polarisability is by Clausius and Mossotti's relation. A single permittivity is a mean over directions, and the single index and the reflectance follow from the mean electronic permittivity. The principal indices are listed lowest first, and the birefringence is their spread.", "Tensors have x along a and y in the plane of a and b, and a Born tensor is that of the atom at its site's listed position, with a row for each direction of the field. An element's sites are numbered in the structure's order.", "The listed frequencies are harmonic, at Γ and transverse, with each degenerate set given once, and a negative one is imaginary. Stability away from Γ wasn't calculated.", "The values leave out spin–orbit coupling.", "The remaining notes are on the crystal's structure and ground state.", "The gap in r²SCAN is typically 20 to 30% too narrow, by our tests."], "caution": "The crystal's structure or ground state is in some doubt; see the notes after the results.", "structure": {"cell": {"a": 7.967, "b": 8.032, "c": 8.041}, "sites": [["Ca", "4c", 0, 0.0071, 0.25], ["Ca", "4c", 0, 0.4819, 0.25], ["Hf", "8d", 0.25, 0.25, 0], ["O", "8e", 0.1864, 0, 0], ["O", "8f", 0, 0.3088, 0.5521], ["O", "8g", 0.1904, 0.2582, 0.25]], "relaxed_in": "r²SCAN", "starting_structure": "a calculated one from the Alexandria database"}, "values": {"static_permittivity": null, "electronic_permittivity": 4.08, "ionic_permittivity": null, "refractive_index": 2.02, "principal_refractive_indices": [2.013, 2.018, 2.031], "birefringence": 0.018, "reflectance_below_the_gap": 0.114, "electronic_polarisability_Å3_per_formula_unit": 7.78, "static_permittivity_tensor": null, "electronic_permittivity_tensor": [[4.07, 0, 0], [0, 4.12, 0], [0, 0, 4.05]], "born_charges_e": [{"site": "Ca1", "mean": 2.49, "tensor": [[2.53, 0, 0], [0, 2.33, 0], [0, 0, 2.61]]}, {"site": "Ca2", "mean": 2.47, "tensor": [[2.15, 0, 0], [0, 2.81, 0], [0, 0, 2.46]]}, {"site": "Hf", "mean": 5.51, "tensor": [[5.58, -0.34, 0.18], [0.4, 5.53, -0.03], [-0.49, 0.01, 5.43]]}, {"site": "O1", "mean": -2.67, "tensor": [[-1.87, 0, 0], [0, -4.32, 0.01], [0, -0.04, -1.84]]}, {"site": "O2", "mean": -2.66, "tensor": [[-4.19, 0, 0], [0, -1.93, -0.18], [0, -0.19, -1.86]]}, {"site": "O3", "mean": -2.66, "tensor": [[-1.87, 0.08, 0], [0.01, -1.85, 0], [0, 0, -4.26]]}], "infrared_active_frequencies_cm-1": [54, 69, 82, 131, 141, 148, 151, 171, 172, 186, 203, 215, 225, 235, 237, 257, 288, 291, 335, 343, 345, 388, 462, 510, 534, 557, 571], "permittivity_that_each_adds": null, "other_optical_frequencies_cm-1": [-114, 89, 117, 122, 154, 171, 179, 184, 187, 217, 233, 236, 263, 287, 313, 332, 344, 359, 408, 433, 447, 479, 488, 543, 580, 591, 614, 779, 781, 817], "highest_polar_longitudinal_frequency_cm-1": 747}, "ground_state": {"method": "r²SCAN", "program": "dft", "energy_above_hull_meV_per_atom": 32, "magnetic_order": "none"}, "notes_on_the_results": {"notes": ["The static permittivity is too unsure to count as a result. A vibration at Γ is imaginary, at 114i cm⁻¹, so in r²SCAN the crystal would distort, unless zero-point motion or heat holds it. The ions' response holds only at a minimum. Moving the atoms along the vibration at 114i cm⁻¹ would lower the space group to P2_1/m. As calculated, the static permittivity would be 45.9 along a, 51.6 along b and 55.5 along c, with a mean of 51.0.", "The lowest optical vibration's kinetic energy is 87% O and 13% Ca, and the highest one's 100% O.", "By site, the lowest vibration's kinetic energy is 45% O1 and 43% O3.", "The structure's symmetry forbids piezoelectricity.", "The remaining notes are on the crystal's structure and ground state.", "The crystal lies 32 meV per atom above another structure of this formula, one from the Materials Project in space group Pnma."], "on_the_method": {"known_error": "In our tests against measurements, in r²SCAN, electronic permittivities under 5, in transition metals' compounds, were typically 10% off (4 crystals)."}}, "run_times": {"this_property": ["r²SCAN DFPT Γ-point phonons, permittivity and Born charges with their ground state (20 atoms, 32 k-points, further k-points of its own for the field's response): 31 s on 16 vCPUs (AMD EPYC)."]}}